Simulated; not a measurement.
{"formula": "Mn3W(PO4)6", "space_group": "R3", "property": "effective masses", "method": {"name": "r²SCAN+U without spin–orbit coupling or phonons, as the bare bands' conductivity masses, averaged over each edge's carriers at 300 K", "program": "The DFT code and BoltzTraP2 26.3.1"}, "notes": ["A carrier's mass is the harmonic mean over directions.", "The distance to the next band is the least at one k-point, among the states within 0.1 eV of the edge.", "A density-of-states mass is that of one band with both spins which would hold as many carriers.", "The moments are held in their order, which a real crystal may have lost at 300 K. Another order, even of nearly the same energy, can halve or double a heavy mass.", "These masses can depend strongly on the U, and with the same U two codes differed by a quarter in one of our tests. Real carriers in such a crystal may hop as small polarons, which are left out.", "Coordinates of k are in the reciprocal axes of the conventional cell.", "The remaining notes are on the crystal's structure and ground state.", "In our tests on oxides, the gap in r²SCAN with a U missed measured ones by 0.5 eV on average, and was about as often too wide as too narrow.", "r²SCAN+U can choose the wrong magnetic order, or give one to a crystal that really has none."], "caution": "Some of these results are doubtful; see the notes after them.", "structure": {"cell": {"a": 8.169, "c": 21.619}, "sites": [["Mn", "3a", 0, 0, 0], ["Mn", "3a", 0, 0, 0.2124], ["Mn", "3a", 0, 0, 0.5078], ["W", "3a", 0, 0, 0.7193], ["P", "9b", 0.0037, 0.291, 0.6057], ["P", "9b", 0.0099, 0.7302, 0.1107], ["O", "9b", 0.0125, 0.817, 0.0485], ["O", "9b", 0.0267, 0.1933, 0.947], ["O", "9b", 0.0845, 0.2202, 0.2617], ["O", "9b", 0.0854, 0.218, 0.556], ["O", "9b", 0.1468, 0.4766, 0.3342], ["O", "9b", 0.1527, 0.6815, 0.436], ["O", "9b", 0.1999, 0.7469, 0.8292], ["O", "9b", 0.2034, 0.7558, 0.1234]], "relaxed_in": "r²SCAN+U (U = 1.7 eV on Mn and 3 eV on W)", "starting_structure": "a calculated one from the Alexandria database"}, "values": {"electron_mass_mₑ": 2.5, "electron_masses_by_direction_mₑ": {"in the ab plane": 2.6, "along c": 2.2}, "electron_density_of_states_mass_mₑ": 5.0, "effective_density_of_conduction_states_at_300_K_per_cm3": 2.8e+20, "conduction_bottom_at": "zone-boundary point k = (0, 0.5, 1)", "distance_to_the_next_conduction_band_of_its_spin_eV": 0.0, "distance_to_the_conduction_bottom_of_the_other_spin_eV": 0.17, "hole_mass_mₑ": 16, "hole_masses_by_direction_mₑ": {"in the ab plane": 25, "along c": 9.9}, "hole_density_of_states_mass_mₑ": 17, "effective_density_of_valence_states_at_300_K_per_cm3": 1.8e+21, "valence_top_at": "near k = (0.5, −0.2, 0.1)", "distance_to_the_next_valence_band_of_its_spin_eV": 0.0, "distance_to_the_valence_top_of_the_other_spin_eV": 0.02}, "ground_state": {"method": "r²SCAN+U", "program": "dft", "energy_above_hull_meV_per_atom": 10, "magnetic_order": "ferrimagnetic"}, "notes_on_the_results": {"on_the_method": {"known_error": "We have no test on magnets or on bands as narrow as its holes', whose masses depend strongly on the functional and the U, and whose real carriers often hop as small polarons."}}, "run_times": {"this_property": ["r²SCAN+U single point with band energies, 6 runs (34 atoms, 128 k-points, spin-polarised): from 31 s (bands at 1 k-point) to 4.7 min (bands at 320 k-points) on 16 vCPUs (AMD EPYC), summing to 16 min.", "BoltzTraP2, band interpolation and Boltzmann transport (34 atoms, 21 bands, 435 irreducible k-points): 9 s on 4 vCPUs (AMD EPYC).", "Together these used 4.3 vCPU-hours."]}}